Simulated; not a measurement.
{"formula": "CaRhGe2", "space_group": "Cmcm", "property": "relaxed structure and formation energy", "method": {"name": "r²SCAN", "program": "dft", "known_error": "On alloys and other crystals with few anions or none in our tests, it missed measured formation enthalpies by 0.05 eV per atom and volumes by 1.5% on average. Its competing phases and elements may have used any of our builds. Put on one zero, their energies agreed within 0.13 meV per atom in nine of ten, but about one magnetic run in fifty ended in another state."}, "notes": ["A learned potential took the relaxation's first steps, and DFT finished it. No distortion of lower symmetry was looked for, except any that an order of spins or orbitals brings, so the crystal may be unstable against one.", "The hull is built from a list of measured and predicted phases of these elements, in the same method. Most of those were relaxed by a learned potential and then loosely by DFT, which in a few left the potential's cell as it was.", "In our tests the cohesive energies of 22 transition metals missed by 0.4 eV per atom on average, and a compound carries its elements' errors in proportion.", "The states at the Fermi level are averaged over about 0.1 eV.", "The formation energy is relative to fcc Ca, fcc Rh and diamond Ge.", "Our list of phases has no other structure of this formula, so none was compared."], "values": {"formation_energy_eV_per_atom": -0.664, "energy_above_hull_meV_per_atom": 88, "cohesive_energy_eV_per_atom": 4.48, "band_gap_eV": 0.0, "states_at_fermi_level_per_eV_per_atom": 0.4, "unenhanced_sommerfeld_coefficient_mJ_per_K2_per_mol_of_atoms": 0.95, "density_g_per_cm3": 6.35, "volume_Å3_per_atom": 18.84, "magnetic_order": "none", "dimensions_of_bonding": 3, "is_polar": false, "nearest_neighbours_Å": {"Rh–Ge": 2.54, "Ca–Rh": 2.95}, "neighbours": {"Ca": "3 Rh (1 at 2.95 and 2 at 3.16 Å), 10 Ge (4 at 3.05, 2 at 3.30 and 4 at 3.40 Å) and 2 Ca at 3.70 Å", "Rh": "6 Ge (2 at 2.54 and 4 at 2.55 Å) and 3 Ca (1 at 2.95 and 2 at 3.16 Å)", "Ge": "3 Rh (1 at 2.54 and 2 at 2.55 Å), 3 Ge (1 at 2.71 and 2 at 3.04 Å) and 5 Ca (2 at 3.05, 1 at 3.30 and 2 at 3.40 Å) [1 more Ge at 3.30 Å]"}, "lowest_mixture_of_other_formulas": [{"formula": "CaRh2Ge2", "space_group": "I4/mmm", "share_of_atoms": 0.625, "formation_energy_eV_per_atom": -0.867, "structure_is_from": "the Materials Project"}, {"formula": "CaGe2", "space_group": "R-3m", "share_of_atoms": 0.375, "formation_energy_eV_per_atom": -0.56, "structure_is_from": "the Materials Project"}], "energy_above_that_mixture_meV_per_atom": 88}, "structure": {"cell": {"a": 4.137, "b": 10.692, "c": 6.815}, "sites": [["Ca", "4c", 0, 0.0672, 0.25], ["Rh", "4c", 0, 0.7912, 0.25], ["Ge", "8f", 0, 0.3492, 0.0515]], "relaxed_in": "r²SCAN", "before_relaxation": {"source": "a guess, made by putting other elements into another crystal's structure, and relaxing or resizing it with learned potentials", "space_group": "Cmcm", "cell": {"a": 4.241, "b": 10.438, "c": 6.615}, "sites": [["Ca", "4c", 0, 0.0752, 0.25], ["Rh", "4c", 0, 0.7955, 0.25], ["Ge", "8f", 0, 0.3588, 0.0519]]}}, "notes_on_the_results": {"notes": ["No lower state came from starting with parallel or opposed spins."]}, "run_times": {"relaxation_and_ground_state": ["The learned potential PET-MAD, first guess at the structure, which DFT may not use (8 atoms): 11 s on 4 vCPUs (AMD EPYC).", "r²SCAN single point, 7 runs (8 atoms): from 9 s (240 k-points, light settings) to 22 s (240 k-points, spin-polarised, light settings) on 4 vCPUs (AMD EPYC), summing to 1.7 min.", "r²SCAN single point, 4 runs (16 atoms, spin-polarised, light settings): from 9 s (120 k-points) to 19 s (150 k-points) on 16 vCPUs, summing to 54 s.", "r²SCAN relaxation, 2 runs (8 atoms): 14 s (300 k-points, 8 steps) and 15 s (576 k-points, 7 steps) on 16 vCPUs (AMD EPYC).", "r²SCAN single point with band energies (8 atoms, 300 k-points, bands at 244 k-points): 13 s on 16 vCPUs (AMD EPYC).", "Together these used 33 vCPU-minutes."]}}